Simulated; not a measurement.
{"formula": "Na2AgBr3", "space_group": "Immm", "property": "Bader charges", "method": {"name": "r²SCAN+rVV10, with Bader's analysis of the density", "program": "our DFT code", "known_error": "In our tests on over 100 crystals, our DFT code's and VASP's mean charges of an element differed by 0.01 e in the median, and by about 0.3 e at most, in perchlorates, where our DFT code's match a calculation with all the electrons."}, "notes": ["A Bader charge is not an oxidation state: in a salt it's usually smaller, and in an alloy it also counts how the atoms share the space.", "Our own script averages the atoms' charges, and gives any maximum of the density on a bond between two like atoms of a non-metal or metalloid to those atoms.", "The remaining notes are on the crystal's structure and ground state.", "r²SCAN+rVV10 puts Cu's and Ag's filled d levels too high, so such a compound's gap is typically 1 to 2 eV too narrow, and can close."], "values": {"mean_charges_e": {"Na": 0.87, "Ag": 0.53, "Br": -0.76}, "mean_basin_volumes_Å3": {"Na": 9.3, "Ag": 20.4, "Br": 36.7}}, "structure": {"cell": {"a": 4.144, "b": 5.838, "c": 12.333}, "sites": [["Na", "4i", 0, 0, 0.3339], ["Ag", "2a", 0, 0, 0], ["Br", "2d", 0.5, 0, 0.5], ["Br", "4j", 0.5, 0, 0.1632]], "relaxed_in": "r²SCAN+rVV10", "starting_structure": "a calculated one from the Alexandria database"}, "ground_state": {"method": "r²SCAN+rVV10", "program": "our DFT code", "energy_above_hull_meV_per_atom": 10, "magnetic_order": "none"}, "run_times": {"this_property": ["Our DFT code, r²SCAN+rVV10 single point with Bader charges (6 atoms, 243 k-points): 15 s on 4 vCPUs (Intel Xeon)."]}}